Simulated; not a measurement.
{"formula": "IrBi4", "space_group": "I4_1/a", "property": "Mössbauer parameters", "of": {"nucleus": "193Ir"}, "method": {"name": "r²SCAN+rVV10", "program": "dft", "known_error": "These runs use's own PAW data, which differ from the ground state's."}, "notes": ["Spin–orbit coupling is left out, which can move the gradients at and beside Ir and Bi. In our tests it moved some heavy elements' by next to nothing, and Bi's in Bi₂Se₃ by over half."], "caution": "The crystal's structure or ground state is in some doubt; see the notes after the results.", "values": {"sites": {"Ir": {"isomer_shift_mm_per_s": -0.8, "quadrupole_splitting_mm_per_s": 0.08, "Vzz_1e21_V_per_m2": 0.49, "asymmetry": 0, "Vzz_axis": "along c"}}}, "structure": {"origin_choice": 2, "cell": {"a": 6.561, "c": 13.06}, "sites": [["Ir", "4a", 0, 0.25, 0.125], ["Bi", "16f", 0.1853, 0.0082, 0.2828]], "relaxed_in": "r²SCAN+rVV10", "starting_structure": "a calculated one from the Alexandria database"}, "ground_state": {"method": "r²SCAN+rVV10", "program": "dft", "energy_above_hull_meV_per_atom": 124, "magnetic_order": "none"}, "notes_on_the_results": {"notes": ["The parameters are for atoms at rest. Velocities are for the γ ray of 73 keV. The splitting has the sign of eQVzz, for the ground level's tabulated quadrupole moment Q of +751 mb (Stone, IAEA, INDC(NDS)-0833, 2021).", "At Ir, a coarser mesh of k-points changes the quadrupole splitting by 0.02 mm/s.", "By Löwdin's projections in the DFT code, Ir's d orbitals hold 8.23 electrons, and dxy + dx²−y² − (dxz + dyz)/2 − dz² is +0.07, with z along the axis of Vzz. These counts move charge from anions to cations, so they compare only between sites with like neighbours, and to about 0.03 electron. A positive imbalance makes Vzz more positive, but uneven p orbitals, which aren't counted, often outweigh it.", "The isomer shift is against Ir metal, from the density at the nucleus by a straight line that is fitted to the measured shifts of 7 sites. So few sites make the known error itself unsure, and five of them are complex ions, which we calculated in salts of our own choice.", "The remaining notes are on the crystal's structure and ground state.", "Another structure of this formula, a measured one (COD 4341380) in space group R-3m, lies 58 meV per atom below the crystal."]}, "run_times": {"this_property": ["r²SCAN+rVV10 single point with electric field gradients (10 atoms, 1,600 k-points): 24 s on 16 vCPUs (Intel Xeon).", "r²SCAN+rVV10 single point with electric field gradients on a coarser k-mesh as a check (10 atoms, 800 k-points): 1.8 min on 4 vCPUs (Intel Xeon).", "r²SCAN+rVV10 single point (10 atoms, 432 k-points): 25 s on 16 vCPUs (Intel Xeon).", "Together these used 20 vCPU-minutes."]}}